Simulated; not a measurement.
{"formula": "YScIr2", "space_group": "P4/mmm", "property": "surface energy and work function", "of": {"face": "(1 0 0)", "termination": "half a plane of Ir, with YSc at 1.63 Å beneath it as cut"}, "method": {"name": "r²SCAN on a slab", "program": "dft", "known_error": "In our r²SCAN tests, work functions were 0.2 eV too low on average and up to 0.7 (37 faces of 16 crystals), and five elements' mean surface energies within 21% of measurement; compounds' are untested."}, "notes": ["The surface stress is rough: in our test on one face of a metal, it went from 0.8 to 1.9 N/m with the mesh and the thickness.", "The cut leaves half of one plane on each side, and a face that ends in a whole plane can have very different values.", "The slab is bare and stoichiometric. A learned potential (PET-OMat) chose its cut and starting positions, from which r²SCAN relaxed it. A reconstruction may have been missed, and no other thickness was tried.", "The values leave out spin–orbit coupling."], "structure": {"cell": {"a": 3.262, "c": 6.844}, "sites": [["Y", "1a", 0, 0, 0], ["Sc", "1b", 0, 0, 0.5], ["Ir", "2h", 0.5, 0.5, 0.2703]], "relaxed_in": "r²SCAN", "starting_structure": "a calculated one from the Alexandria database", "slab": {"atoms": 20, "thickness_A": 16.3, "surface_cell": {"a": 3.26, "b": 6.84, "gamma": 90.0}}}, "values": {"surface_energy_J_per_m2": 2.01, "work_function_eV": 3.79, "tensile_surface_stress_averaged_over_directions_N_per_m": 0.4, "outer_atoms_move_out_from_slab_middle_A": {"Ir": -0.36}}, "ground_state": {"method": "r²SCAN", "program": "dft", "energy_above_hull_meV_per_atom": 28, "magnetic_order": "none"}, "notes_on_the_results": {"notes": ["The cut breaks 17.9 Sc–Ir (2.79 Å), 17.9 Y–Ir (2.96 Å), 13.4 Ir–Ir (3.14 to 3.26 Å), 4.5 Sc–Sc (3.26 Å) and 4.5 Y–Y (3.26 Å) bonds per nm², for the two new faces together.", "Another cut of this face gives 2.4 J/m², as the mean of its two sides.", "Another cut of this face gives 2.22 J/m²."]}, "run_times": {"this_property": ["The learned potential PET-OMat, first guess at the structure, which DFT may not use (4 atoms): 11 s on 4 vCPUs (AMD EPYC).", "The learned potential PET-OMat, screening and relaxations of candidate slabs, 4 runs (at most 112 atoms): from 16 s (1 face) to 2.4 min (14 faces) on 16 vCPUs, summing to 3.8 min.", "r²SCAN relaxation in a fixed cell, 5 runs (cell with vacuum): from 25 s (16 atoms, 64 k-points, 4 steps) to 97 s (20 atoms, 72 k-points, 5 steps) on 16 vCPUs (Intel Xeon), summing to 5.3 min.", "r²SCAN single point, 5 runs: from 14 s (8 atoms, 1,620 k-points) to 4.8 min (40 atoms, 81 k-points, cell with vacuum) on 16 vCPUs (Intel Xeon), summing to 9.3 min.", "r²SCAN single point, 4 runs: from 38 s (8 atoms, 1,440 k-points) to 86 s (16 atoms, 144 k-points, cell with vacuum) on 4 vCPUs (Intel Xeon), summing to 3.6 min.", "Together these used 5.1 vCPU-hours.", "These runs were for 5 cuts of its faces together."]}}